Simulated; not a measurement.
{"formula": "Ba2Hf3O8", "space_group": "C2/m", "property": "Bader charges", "method": {"name": "r²SCAN, with Bader's analysis of the density", "program": "our DFT code", "known_error": "In our tests on over 100 crystals, our DFT code's and VASP's mean charges of an element differed by 0.01 e in the median, and by about 0.3 e at most, in perchlorates, where our DFT code's match a calculation with all the electrons."}, "notes": ["A Bader charge is not an oxidation state: in a salt it's usually smaller, and in an alloy it also counts how the atoms share the space.", "Our own script averages the atoms' charges, and gives any maximum of the density on a bond between two like atoms of a non-metal or metalloid to those atoms.", "The values leave out spin–orbit coupling.", "The remaining notes are on the crystal's structure and ground state.", "The gap in r²SCAN is typically 20 to 30% too narrow, by our tests."], "structure": {"cell": {"a": 12.556, "b": 6.561, "c": 5.521, "beta": 110.33}, "sites": [["Ba", "4i", 0.2811, 0, 0.8343], ["Hf", "2a", 0, 0, 0], ["Hf", "4h", 0, 0.2616, 0.5], ["O", "4i", 0.0907, 0, 0.402], ["O", "4i", 0.3995, 0, 0.5268], ["O", "8j", 0.0947, 0.2153, 0.8855]], "relaxed_in": "r²SCAN", "starting_structure": "a calculated one from the Alexandria database"}, "values": {"mean_charges_e": {"Ba": 1.62, "Hf": 2.66, "O": -1.4}, "mean_basin_volumes_Å3": {"Ba": 26.1, "Hf": 10.3, "O": 16.3}}, "ground_state": {"method": "r²SCAN", "program": "our DFT code", "energy_above_hull_meV_per_atom": 104, "magnetic_order": "none"}, "run_times": {"this_property": ["Our DFT code, r²SCAN single point with Bader charges (13 atoms, 192 k-points): 29 s on 4 vCPUs (AMD EPYC)."]}}